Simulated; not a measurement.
{"formula": "YAuS2", "space_group": "R-3m", "property": "point defect", "of": {"defect": "Cr on Y's site"}, "method": {"name": "HSE06 supercell at one k-point, with the atoms held where r²SCAN+rVV10 left them after a search in PBEsol, and corrected for its size", "program": "VASP 6.6.1, with our DFT code for the band gap and the permittivities, and pydefect 0.10.1 for the correction", "known_error": "Twelve levels of V to Ni in five semiconductors, none an oxide or halide, lay 0.2 eV too near the valence band on average and up to 0.75."}, "notes": ["Charges from +3 to −3 were calculated, in a supercell of 48 atoms whose images lie 11.2 Å apart. There, at one mean-value k-point, away from Γ, VASP relaxed 45 defect structures with PBEsol, and then, with r²SCAN+rVV10, the best at each charge that the defect held. A relaxation stops, often at its first step in the second functional, once it is predicted to gain under 4 meV more in the first or 8 meV in the second, and that gain is counted. One that runs out of steps may have up to 50 meV left. The size correction (after Kumagai and Oba) uses a static permittivity of 9.0 to 10.0 by axis.", "Only the nearest neighbours are listed, so longer bonds may be left out.", "The remaining notes are on the crystal's structure and ground state.", "The gap in r²SCAN+rVV10 is typically 20 to 30% too narrow, by our tests.", "With spin–orbit coupling a gap in r²SCAN+rVV10 is usually too narrow, so it needn't be nearer the real one than the gap without."], "caution": "Some of these results are doubtful; see the notes after them.", "structure": {"cell": {"a": 4.06, "c": 22.081}, "sites": [["Y", "3a", 0, 0, 0], ["Au", "3b", 0, 0, 0.5], ["S", "6c", 0, 0, 0.3968]], "relaxed_in": "r²SCAN+rVV10", "starting_structure": "a calculated one from the Alexandria database"}, "values": {"host_band_gap_eV": 2.76, "stable_charges": [0, -1], "transition_levels": [{"charges": "0/-1", "above_valence_band_eV": 1.98, "below_conduction_band_eV": 0.77}]}, "ground_state": {"method": "r²SCAN+rVV10", "program": "our DFT code", "energy_above_hull_meV_per_atom": 78, "magnetic_order": "none"}, "notes_on_the_results": {"notes": ["VASP then ran HSE06 on three of the defect's structures and on the perfect cell, with the atoms held. Those are the states that were stable in r²SCAN or might become so, with any other spin that lay lowest in PBEsol but that neither of the two could hold, and the hybrid hasn't tested any other charge. The valence-band top is the perfect cell's highest level, moved by r²SCAN's step from its k-point to the true top, and the gap of 2.8 eV is HSE06's by our DFT code. These values leave out spin–orbit coupling, which narrows the ground state's gap by 0.18 eV.", "As the Fermi level rises through the gap, the defect's charge goes from 0 to −1. (0/−1) lies 1.98 eV above the valence-band top and 0.77 eV below the conduction-band bottom. No positive state was found to be stable in the gap.", "Counting from the valence-band top, the study from r²SCAN+rVV10's energies, in the same gap, has (0/−1) at 2.28 eV.", "At a charge of 0, with three unpaired electrons and 92% of the atoms' spin on one Cr, it has 6 S at 2.48 Å, where Y had 6 S at 2.73 Å. At a charge of −1, with four unpaired electrons and 96% of the atoms' spin on one Cr, it has 6 S at 2.49 to 2.67 Å, where Y had 6 S at 2.73 Å.", "In HSE06 some of the charge is in a band at a charge of +3, so that state is left out.", "At a charge of +1 and −1 at least one starting structure didn't settle, or rearranged the whole cell, and is left out. Where Cr has a partly filled d or f shell, its levels are less sure, since its structures and spins come from semilocal functionals, and a hybrid too can misplace such a shell.", "HSE06 often makes so wide a gap too narrow, by a few tenths of an eV or, in the widest, by over 2 eV, so levels may lie further from one edge or both than is given, and one just inside the true gap may be missed.", "The remaining notes are on the crystal's structure and ground state.", "Another structure of this formula, one built by analogy with a form of YCuS₂, in space group Pnma, lies 37 meV per atom below the crystal."]}, "run_times": {"this_property": ["Our DFT code, r²SCAN single point, 2 runs (4 atoms): 4 s (100 k-points) and 7 s (400 k-points) on 4 vCPUs (AMD EPYC).", "Our DFT code, r²SCAN single point with band energies, 4 runs (4 atoms): from 5 s (100 k-points, bands at 18 k-points) to 7 s (196 k-points, bands at 4 k-points) on 4 vCPUs, summing to 24 s.", "Our DFT code, HSE06 single point with band energies (4 atoms, 100 k-points, bands at 4 k-points): 24 s on 16 vCPUs (Intel Xeon).", "Our DFT code, r²SCAN DFPT Γ-point phonons, permittivity and Born charges with their ground state (4 atoms, 196 k-points, further k-points of its own for the field's response): 47 s on 4 vCPUs (Intel Xeon).", "pydefect, finite-size charge corrections, 46 runs: 2 to 3 s each on 4 vCPUs, summing to 1.8 min.", "Its runs, timed or not, include those on the perfect crystal, and the semilocal search for the defect's structures."]}}